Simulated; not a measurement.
{"formula": "SrCuInTe3", "space_group": "P2_1/m", "property": "refractive index and optical absorption", "method": {"name": "r²SCAN+rVV10 by independent particles, moved to HSE06's gap, without excitons, local fields, phonons or spin–orbit coupling", "program": "dft", "known_error": "In our tests on 54 crystals with direct gaps over 1.2 eV, it missed the refractive index measured below the gap by 3% on average, while Abbe numbers were about a quarter too high, and absorption near the edge was often only half the measured."}, "notes": ["The onsets share the error of HSE06's gap. In our tests on 80 compounds of Cu or Ag, HSE06 missed the measured gap by 0.35 eV on average, and was usually too narrow.", "Coordinates of k are in the reciprocal axes of the conventional cell.", "The remaining notes are on the crystal's structure and ground state.", "r²SCAN+rVV10 puts Cu's and Ag's filled d levels too high, so such a compound's gap is typically 0.6 to 1.1 eV too narrow, and can close."], "caution": "Some of these results are doubtful; see the notes after them.", "values": {"refractive_index_at_long_wavelengths": 3.21, "electronic_permittivity": 10.3, "refractive_index_at_589_nm": 3.79, "refractive_index_at_589_nm_by_polarisation": {"at 25° from a": 3.38, "along b": 3.47, "at 39° from c": 4.45}, "birefringence_at_long_wavelengths": 0.333, "birefringence_at_589_nm": 1.075, "abbe_number": null, "onset_of_direct_absorption_at_1_per_μm_eV": 0.7, "onset_above_band_gap_eV": 0.03, "onset_of_direct_absorption_at_10_per_μm_eV": 2.01, "direct_absorption_at_589_nm_per_μm": 15, "efficiency_of_an_ideal_solar_cell_0.5_μm_thick_by_direct_absorption_percent": 19.8}, "structure": {"cell": {"a": 9.073, "b": 4.325, "c": 9.345, "beta": 103.49}, "sites": [["Sr", "2e", 0.1765, 0.25, 0.246], ["Cu", "2e", 0.061, 0.25, 0.5655], ["In", "2e", 0.6655, 0.25, 0.1501], ["Te", "2e", 0.1081, 0.25, 0.8617], ["Te", "2e", 0.566, 0.25, 0.8345], ["Te", "2e", 0.7698, 0.25, 0.4692]], "relaxed_in": "r²SCAN+rVV10", "starting_structure": "a calculated one from the Open Quantum Materials Database"}, "ground_state": {"method": "r²SCAN+rVV10", "program": "dft", "energy_above_hull_meV_per_atom": 84, "magnetic_order": "none"}, "notes_on_the_results": {"notes": ["Every transition is moved up by 0.49 eV, which makes the least direct gap 0.70 eV, as in HSE06. The band gap in HSE06 is 0.67 eV, and without phonons nothing is absorbed between the two.", "The transition across r²SCAN+rVV10's least direct gap, at the zone-boundary point k = (0, 0, 0.5), is weak: its Kane energy 2|p|²/m is 0.43 eV, as a mean over polarisations. The first transition at that point whose mean Kane energy is 1 eV or more lies 1.81 eV higher.", "Some polarisation reaches 1 per μm at 0.70 eV, and at 1.51 eV all of them do, a spread of 0.81 eV. The first polarisation lies along b and the last along b, 0° apart. In between, the strongest absorption falls back to 1.5 per μm, at 1.19 eV.", "Up to 8 eV, the mean ε₂, smoothed by 0.1 eV, has peaks of 1.9 at 0.8 eV, 8.3 at 2.4 eV and 15 at 4.9 eV.", "Light of 589 nm lies above the direct gap, so the index there is the real part of a complex one, which we haven't tested and which can change fast with the wavelength. The mean index doesn't rise from 656 nm to 486, where it is 3.55 and 3.10, so it has no Abbe number.", "Sunlight (AM1.5G) offers 61.1 mA/cm² above the band gap of 0.67 eV, of which a film 500 nm thick on a mirror, with no reflection at its front, absorbs 54.6. With only the radiative loss of a perfect absorber with that gap, a film's efficiency would be 19.8%. That is as uncertain as the absorption near the edge.", "The shift exceeds the gap that it corrects, so the strength of the absorption near the edge is uncertain. If p, d or f levels of Te form a band edge, spin–orbit coupling mixes them, which can brighten a weak or forbidden transition, though not one that parity forbids, and can shrink the spread between polarisations.", "Spin–orbit coupling, which is left out, narrows the band gap by 0.08 eV, but hardly changes the least direct one."]}, "run_times": {"this_property": ["HSE06 single point with band energies, 2 runs (12 atoms, 48 k-points): 35 s (bands at 4 k-points) and 42 s (bands at 5 k-points) on 16 vCPUs (AMD EPYC).", "HSE06 single point (12 atoms, 48 k-points): 30 s on 16 vCPUs (AMD EPYC).", "r²SCAN+rVV10 single point with independent-particle optics (12 atoms, 90 k-points, 45-point k-mesh for the optics, 163 bands, k·p interpolation between the k-points): 37 s on 16 vCPUs (AMD EPYC).", "r²SCAN+rVV10 single point with independent-particle optics (12 atoms, 90 k-points, 1 k-point for the optics, 26 empty bands): 19 s on 16 vCPUs (AMD EPYC).", "Together these used 43 vCPU-minutes."]}}